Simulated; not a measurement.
{"formula": "CaB3O3(OH)5·4H2O", "space_group": "P2_1/c", "property": "a calculation that gave no result", "of": "the elastic constants, and the bulk, shear and Young's moduli", "method": {"name": "small strains, starting from the crystal as relaxed in SCAN", "program": "VASP 6.6.1", "in_general": "The cell is strained slightly along each independent direction, its atoms are relaxed, and the elastic constants are read from the stresses, in the ground state's own method and magnetic order. The moduli are Hill's means for a dense polycrystal at 0 K. They say how a perfect crystal gives at first, and nothing of when it yields or breaks. Our DFT code, VASP or ABINIT gives the forces and stresses, and our own scripts fit the constants to them. Outside our DFT code they also relax the atoms, and they correct VASP's stress for its cutoff."}, "notes": ["Its times may leave out other runs that it had begun."], "structure": {"cell": {"a": 8.307, "b": 11.285, "c": 10.883, "beta": 112.91}, "sites": [["Ca", "4e", 0.1404, 0.1424, 0.018], ["H", "4e", 0.0376, 0.6997, 0.7975], ["H", "4e", 0.2005, 0.7198, 0.0262], ["H", "4e", 0.1964, 0.049, 0.4198], ["H", "4e", 0.1675, 0.098, 0.5917], ["H", "4e", 0.2837, 0.1033, 0.2874], ["H", "4e", 0.3328, 0.597, 0.649], ["H", "4e", 0.349, 0.5888, 0.8468], ["H", "4e", 0.3485, 0.1422, 0.5936], ["H", "4e", 0.3856, 0.079, 0.8994], ["H", "4e", 0.3727, 0.7227, 0.8317], ["H", "4e", 0.3402, 0.2368, 0.3059], ["H", "4e", 0.45, 0.637, 0.1978], ["H", "4e", 0.5015, 0.6528, 0.4839], ["B", "4e", 0.0142, 0.5249, 0.7503], ["B", "4e", 0.187, 0.6107, 0.444], ["B", "4e", 0.2396, 0.5828, 0.2323], ["O", "4e", 0.0008, 0.651, 0.7175], ["O", "4e", 0.0347, 0.5367, 0.3771], ["O", "4e", 0.103, -0.0074, 0.6816], ["O", "4e", 0.1176, 0.7253, 0.4643], ["O", "4e", 0.194, 0.4951, 0.8412], ["O", "4e", 0.2208, 0.1495, 0.5448], ["O", "4e", 0.2923, 0.6276, 0.3593], ["O", "4e", 0.3275, 0.6105, 0.1525], ["O", "4e", 0.2967, 0.5507, 0.5671], ["O", "4e", 0.3345, 0.1681, 0.2497], ["O", "4e", 0.3838, 0.1542, 0.9414], ["O", "4e", 0.425, 0.6468, 0.8262]], "relaxed_in": "SCAN", "starting_structure": "one from the Crystallography Open Database (Clark, Acta Crystallographica, 1959, doi:10.1107/S0365110X59000457), to which we added H by geometry"}, "notes_on_the_results": {"notes": ["It was stopped before it finished."]}, "run_times": {"this_calculation": ["The learned potential PET-OMat, finite-difference Hessian to precondition DFT's relaxation, 8 runs (116 atoms): 1.7 to 2.8 min each on 4 vCPUs (AMD EPYC), summing to 18 min.", "VASP, SCAN relaxation in a fixed cell, 4 runs (116 atoms, 24 k-points): from 4.8 h (19 steps) to 6.7 h (26 steps) on 32 vCPUs (AMD EPYC), summing to 22 h.", "VASP, SCAN relaxation in a fixed cell, unconverged, 3 runs (116 atoms, 24 k-points, 26 steps): 6.8 to 7.8 h each on 32 vCPUs (AMD EPYC), summing to 21 h.", "VASP, SCAN single point (116 atoms, 24 k-points): 42 min on 16 vCPUs (AMD EPYC).", "Together these used 1395 vCPU-hours."]}}